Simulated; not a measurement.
{"formula": "La2YPt4Ga3", "space_group": "P-4m2", "property": "optical response and colour of a metal", "method": {"name": "r²SCAN", "program": "dft", "known_error": "In our tests on 21 metals, its reflectance near 633 nm missed the measured one by 4 percentage points in the median, but by 19 to 28 in copper, TiN and AuAl₂, and in an earlier test by 38 in VN."}, "notes": ["The spectrum is that of independent particles, without local fields or spin–orbit coupling. The free electrons' damping isn't calculated, but taken as 0.1 eV. The transitions between bands are smeared by 0.1 eV, and their lifetimes, which would smooth peaks and dips, are left out.", "A reflectance is a flat surface's at normal incidence, and the colour is that of its mirror reflection in daylight. They and ε are means over polarisations. The film is free-standing and has that mean ε, and the sunlight is AM1.5G. The sphere is far smaller than the wavelength, and a value for a range is a mean over photon energy.", "r²SCAN misplaces the f levels of La, so the transitions from or to them are unreliable.", "The lowest plasmon is taken as the first energy at which ε₁ rises through zero with an ε₂ under 2, or under 5 if that zero is sharp. The strongest peak of energy loss can lie far higher. Over 8 eV ε₁ often grazes zero, so the plasmon can be many eV wide, and another zero could have counted. Its energy hasn't been tested against measurement."], "structure": {"cell": {"a": 4.313, "c": 11.248}, "sites": [["La", "2g", 0, 0.5, 0.2709], ["Y", "1a", 0, 0, 0], ["Pt", "1c", 0.5, 0.5, 0.5], ["Pt", "1d", 0, 0, 0.5], ["Pt", "2g", 0, 0.5, 0.8421], ["Ga", "1b", 0.5, 0.5, 0], ["Ga", "2g", 0, 0.5, 0.6192]], "relaxed_in": "r²SCAN", "starting_structure": "a calculated one from the Alexandria database"}, "values": {"unscreened_plasma_energy_of_free_electrons_eV": 3.86, "least_unscreened_plasma_energy_over_polarisations_eV": 2.4, "polarisation_of_plasmon_and_onset": "across c", "lowest_plasmon_eV": 13.12, "interband_onset_eV": null, "reflectance_percent": {"450 nm": 45, "550 nm": 48, "633 nm": 50, "650 nm": 51}, "permittivity_at_633_nm": {"ε1": -1.7, "ε2": 14}, "interband_ε2": {"0.5 eV": 62, "0.75 eV": 44, "1 eV": 27, "1.25 eV": 30, "1.5 eV": 17, "2 eV": 14, "3 eV": 9.1, "5 eV": 8.8}, "plasmonic_quality_−ε1/ε2_at_633_nm": 0.12, "colour_CIELAB": {"L*": 75, "a*": 1, "b*": 5, "C*": 5}, "sunlight_absorbed_by_an_opaque_piece_percent": 44, "daylight_through_a_10_nm_film_percent": 34, "width_of_hyperbolic_range_eV": 0.0, "absorption_of_a_small_sphere_in_water_um2_per_um3": {"400 to 700 nm": 21, "700 to 1350 nm": 7.0}, "mean_interband_ε2_from_800_to_2500_nm": 35}, "ground_state": {"method": "r²SCAN", "program": "dft", "energy_above_hull_meV_per_atom": 77, "magnetic_order": "none"}, "notes_on_the_results": {"notes": ["The free electrons' plasma energy is 3.86 eV (4.4 across c and 2.4 along c). The plasmon is given for light polarised across c, where the crystal conducts best. That polarisation's ε₁ first rises through zero at 1.92 eV, but with an ε₂ of 13 that is too damped to count as a plasmon. The lowest zero that is sharp, or has little loss, is the plasmon at 13.12 eV.", "Up to 8 eV, the mean ε₂ of the transitions between bands has a local peak of 12 at 3.9 eV. For light polarised across c, the ε₂ of the transitions between bands is already over 1 at 0.3 eV, the lowest energy that is looked at, so no onset is given. A clear window, in which it stays under 1 just above the plasmon, is looked for only where the plasmon lies under 5 eV.", "At 633 nm, by axis, ε is 0.50 + 13i across c and −6.0 + 16i along c. Depending on the polarisation, it reflects 46% across c and 59% along c, a contrast of 13 points.", "The absorption of a small sphere of it in water has no strong, clear peak between 0.5 and 5 eV, but rises to 55 μm² per μm³ by 5 eV. The sphere's plasmon needs ε₁ near −3.5 and a small ε₂.", "From 3.81 eV to 5.04 eV, ε₁ is negative for one polarisation and positive for another, and that is the widest of several such stretches. But to count as hyperbolic it has to be larger in size than ε₂ in both, and no such range is 0.05 eV wide. Within that stretch it comes nearest at 3.95 eV, where ε is 3.0 + 10i across c and −3.9 + 14i along c."]}, "run_times": {"this_property": ["r²SCAN single point with independent-particle optics (10 atoms, 294 k-points, 147-point k-mesh for the optics, 185 bands, k·p interpolation between the k-points): 3.3 min on 4 vCPUs (Intel Xeon)."]}}